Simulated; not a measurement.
{"material": "amorphous Si₁O₀.₈N₀.₈ on Ge", "family": "amorphous insulators on silicon, germanium and other cubic channels", "design": {"channel": "Ge", "host": "Si", "guest": null, "share": 0.5, "nitrogen": 0.5}, "what": "one periodic stack of amorphous Si₁O₀.₈N₀.₈ and Ge(001), with two interfaces", "formula": "Ge88N54O55Si60", "method": "A stack is periodic, with two abrupt interfaces on Ge(001), and has no native oxide, interlayer, hydrogen or fixed charge. The insulator has just enough extra anions to take the electrons of the faces' cut bonds. The insulator was melted and quenched between the faces by the learned potential PET-MAD, with every mass set to 25 u, under restraints that keep the channel whole, its back bonds free of anions, the anions apart and the film unpolarised. Then r²SCAN relaxed it for up to about eight steps at one k-point, with the channel's inner planes held, and lined up the two sides by the potentials at their atoms. The insulator's edges are medians over 5 cells of the glass alone, which PET-MAD quenched and r²SCAN relaxed. They are from PBE0 with 1/ε∞ of exact exchange, in one snapshot of PET-MAD's zero-point and 300 K vibrations. The channel's edges are HSE06's at r²SCAN's lattice, with the valence edge raised as spin–orbit coupling raises r²SCAN's. The code is our DFT code, but for the channel's lattice and spin–orbit shift and the glass's ε∞, which are VASP's.", "check_against_measurements": {"summary": "This method failed its check, against internal photoemission from one group on 12 channels and photoemission from seven groups on silicon. Between channels, a change in the insulator's conduction edge over the channel's valence edge was 0.68 eV off (root mean square), where 0.5 was allowed and predicting no change gives 0.70. A change of insulator was 0.69 eV off for electrons, against 0.64, and 0.87 for holes, against 0.92. Without silica, both were about twice as far off as predicting no change. Against internal photoemission, the conduction edges of insulators other than silica lay 0.5 eV too low on silicon, on average, and 0.5 eV too high on germanium. Barriers for holes were 0.7 eV too high on average, and Al₂O₃'s and HfO₂'s on silicon 0.9 to 2.3 eV too high. Nine of the alloy channels weren't compared, SiGe among them. The channel's gap, which the barrier for electrons subtracts, is unchecked, as are the density, the permittivity and the bonds.", "properties": {}}, "caveats": ["The potential feels no long-range field, and it sets where the ions near the interface end up, and so the interface's dipole. Melting eight pairs again in r²SCAN moved their mean barriers by up to 0.7 eV, and the standard errors leave that out.", "A stack has a gap if r²SCAN gives it over 0.3 eV at its one k-point. The others are averaged in, and the mean is unsound if they are the majority.", "By our own rule, a cell is partly crystallised if its cations' strongest Bragg peak is over half a perfect crystal's. Glassy ones have 0.15 to 0.4 of it, and some lie between.", "The hybrid's gaps of these glasses can miss those of real films by about 2 eV either way. Silica's is 9.9 eV against a measured 8.9 (Afanas'ev and Stesmans, 2000)."], "this_stack": {"electron_barrier_ev": null, "hole_barrier_ev": null, "r2scan_gap_at_one_k_point_ev": 0.008}, "mean_of_all_stacks": {"electron_barrier_ev": null, "hole_barrier_ev": null, "percent_with_a_gap": 20.0}, "partly_crystallised": false, "strongest_bragg_peak_of_the_cations": 0.215, "mean_atom_of_the_channel_faces": {"bonds_to_insulator_anions": 1.688, "bonds_to_insulator_cations": 0.188, "bonds_along_the_face": 0.375, "share_with_under_four_bonds": 0.0}, "largest_force_left_ev_angstrom": 0.107, "quench_ps": 13.8, "structure_from_learned_potential": {"lattice_angstrom": [[11.361, 0.0, 0.0], [0.0, 11.361, 0.0], [0.0, 0.0, 32.4]], "sites_fractional": [["Ge", 0.0019, 0.9939, 0.4361], ["Ge", 0.2121, 0.2061, 0.4389], ["Ge", 0.9515, 0.4499, 0.424], ["Ge", 0.2997, 0.781, 0.4515], ["Ge", 0.5142, 0.9911, 0.4475], ["Ge", 0.7948, 0.2898, 0.4235], ["Ge", 0.5222, 0.4685, 0.4518], ["Ge", 0.8062, 0.7595, 0.4577], ["Ge", 0.1289, 0.3654, 0.3935], ["Ge", 0.3827, 0.1157, 0.3994], ["Ge", 0.1441, 0.8689, 0.3987], ["Ge", 0.3965, 0.6262, 0.4062], ["Ge", 0.6278, 0.3808, 0.3907], ["Ge", 0.8809, 0.1189, 0.3898], ["Ge", 0.6492, 0.8675, 0.4015], ["Ge", 0.873, 0.6321, 0.3946], ["Ge", 0.0039, 0.2482, 0.3481], ["Ge", 0.2543, 0.0001, 0.3521], ["Ge", 0.007, 0.7544, 0.3529], ["Ge", 0.2597, 0.5063, 0.3558], ["Ge", 0.496, 0.2484, 0.3522], ["Ge", 0.7454, 0.9972, 0.3508], ["Ge", 0.5082, 0.7528, 0.3555], ["Ge", 0.7491, 0.5104, 0.349], ["Ge", 0.125, 0.125, 0.3068], ["Ge", 0.375, 0.375, 0.3068], ["Ge", 0.125, 0.625, 0.3068], ["Ge", 0.375, 0.875, 0.3068], ["Ge", 0.625, 0.125, 0.3068], ["Ge", 0.875, 0.375, 0.3068], ["Ge", 0.625, 0.625, 0.3068], ["Ge", 0.875, 0.875, 0.3068], ["Ge", 0.0, 0.0, 0.263], ["Ge", 0.25, 0.25, 0.263], ["Ge", 0.0, 0.5, 0.263], ["Ge", 0.25, 0.75, 0.263], ["Ge", 0.5, 0.0, 0.263], ["Ge", 0.75, 0.25, 0.263], ["Ge", 0.5, 0.5, 0.263], ["Ge", 0.75, 0.75, 0.263], ["Ge", 0.125, 0.375, 0.2192], ["Ge", 0.375, 0.125, 0.2192], ["Ge", 0.125, 0.875, 0.2192], ["Ge", 0.375, 0.625, 0.2192], ["Ge", 0.625, 0.375, 0.2192], ["Ge", 0.875, 0.125, 0.2192], ["Ge", 0.625, 0.875, 0.2192], ["Ge", 0.875, 0.625, 0.2192], ["Ge", 0.0, 0.25, 0.1753], ["Ge", 0.25, 0.0, 0.1753], ["Ge", 0.0, 0.75, 0.1753], ["Ge", 0.25, 0.5, 0.1753], ["Ge", 0.5, 0.25, 0.1753], ["Ge", 0.75, 0.0, 0.1753], ["Ge", 0.5, 0.75, 0.1753], ["Ge", 0.75, 0.5, 0.1753], ["Ge", 0.125, 0.125, 0.1315], ["Ge", 0.375, 0.375, 0.1315], ["Ge", 0.125, 0.625, 0.1315], ["Ge", 0.375, 0.875, 0.1315], ["Ge", 0.625, 0.125, 0.1315], ["Ge", 0.875, 0.375, 0.1315], ["Ge", 0.625, 0.625, 0.1315], ["Ge", 0.875, 0.875, 0.1315], ["Ge", 0.006, 0.9949, 0.0862], ["Ge", 0.2483, 0.2534, 0.085], ["Ge", 0.9975, 0.4989, 0.0878], ["Ge", 0.244, 0.7553, 0.087], ["Ge", 0.4922, 0.0091, 0.0906], ["Ge", 0.7488, 0.2569, 0.0901], ["Ge", 0.4966, 0.501, 0.0858], ["Ge", 0.7496, 0.7531, 0.0886], ["Ge", 0.1182, 0.3758, 0.0418], ["Ge", 0.3845, 0.1356, 0.041], ["Ge", 0.1354, 0.8852, 0.0356], ["Ge", 0.3711, 0.6333, 0.0434], ["Ge", 0.6278, 0.3752, 0.0429], ["Ge", 0.871, 0.1254, 0.0509], ["Ge", 0.6113, 0.8768, 0.0505], ["Ge", 0.8725, 0.6266, 0.0452], ["Ge", 0.9741, 0.2512, 0.0031], ["Ge", 0.315, 0.974, 0.9977], ["Ge", 0.0273, 0.7191, 0.0011], ["Ge", 0.2346, 0.5177, 0.0003], ["Ge", 0.568, 0.2052, 0.0006], ["Ge", 0.7127, 0.0299, 0.0145], ["Ge", 0.4505, 0.8059, 0.0069], ["Ge", 0.7096, 0.5426, 0.0014], ["Si", 0.3084, 0.9633, 0.5916], ["O", 0.9988, 0.9975, 0.5371], ["N", 0.4339, 0.3573, 0.747], ["Si", 0.8569, 0.6813, 0.9286], ["N", 0.6847, 0.5198, 0.7426], ["N", 0.6618, 0.2714, 0.7378], ["Si", 0.5413, 0.3021, 0.7104], ["Si", 0.7042, 0.3604, 0.5138], ["N", 0.4158, 0.8723, 0.8809], ["O", 0.1703, 0.401, 0.5942], ["O", 0.1487, 0.9029, 0.8659], ["O", 0.9283, 0.5567, 0.9255], ["O", 0.8047, 0.0638, 0.5017], ["N", 0.915, 0.8848, 0.4681], ["O", 0.0193, 0.2617, 0.804], ["N", 0.2398, 0.283, 0.9037], ["N", 0.7883, 0.3673, 0.8107], ["Si", 0.0655, 0.6547, 0.6715], ["N", 0.2623, 0.5358, 0.7778], ["Si", 0.3544, 0.3276, 0.5096], ["N", 0.0848, 0.7824, 0.5609], ["O", 0.4026, 0.457, 0.8808], ["O", 0.0333, 0.3392, 0.677], ["N", 0.8269, 0.6655, 0.5068], ["Si", 0.3196, 0.2217, 0.8655], ["Si", 0.3203, 0.4493, 0.7365], ["Si", 0.3138, 0.6923, 0.6202], ["Si", 0.7445, 0.0194, 0.9242], ["Si", 0.5897, 0.6695, 0.9458], ["Si", 0.9375, 0.3796, 0.797], ["Si", 0.4514, 0.2825, 0.7912], ["Si", 0.9508, 0.4372, 0.701], ["Si", 0.2893, 0.4267, 0.9114], ["Si", 0.0712, 0.1552, 0.7763], ["O", 0.2069, 0.3664, 0.7248], ["O", 0.8153, 0.361, 0.9027], ["Si", 0.692, 0.1467, 0.5014], ["Si", 0.0977, 0.2038, 0.5079], ["O", 0.3943, 0.9041, 0.4637], ["N", 0.2904, 0.7091, 0.9318], ["Si", 0.6475, 0.8923, 0.7845], ["Si", 0.0655, 0.6433, 0.58], ["N", 0.5994, 0.0316, 0.9133], ["N", 0.6916, 0.2352, 0.5467], ["N", 0.2319, 0.2549, 0.4933], ["Si", 0.7261, 0.7565, 0.5325], ["N", 0.0126, 0.4902, 0.8178], ["O", 0.6436, 0.7488, 0.7704], ["Si", 0.106, 0.2202, 0.9197], ["O", 0.0081, 0.7703, 0.6914], ["O", 0.8348, 0.9514, 0.893], ["N", 0.8954, 0.3903, 0.7463], ["O", 0.1686, 0.9943, 0.5896], ["O", 0.2337, 0.1815, 0.6773], ["Si", 0.0365, 0.3899, 0.5715], ["N", 0.943, 0.7831, 0.9566], ["Si", 0.5238, 0.5271, 0.8665], ["O", 0.5583, 0.0834, 0.5811], ["Si", 0.8825, 0.5199, 0.6237], ["O", 0.5987, 0.4538, 0.5012], ["Si", 0.4104, 0.7443, 0.9091], ["N", 0.5116, 0.8066, 0.9508], ["N", 0.0312, 0.0355, 0.8074], ["O", 0.8098, 0.1458, 0.9314], ["N", 0.4501, 0.1316, 0.7837], ["N", 0.3668, 0.9952, 0.7164], ["N", 0.3835, 0.5518, 0.7037], ["O", 0.6682, 0.7995, 0.488], ["N", 0.3851, 0.5453, 0.6176], ["O", 0.4342, 0.2373, 0.5363], ["Si", 0.283, 0.4866, 0.5829], ["N", 0.0016, 0.6152, 0.6268], ["N", 0.6136, 0.6182, 0.657], ["Si", 0.2708, 0.9062, 0.741], ["Si", 0.4107, 0.8647, 0.8278], ["Si", 0.0, 0.9007, 0.7085], ["Si", 0.3533, 0.0986, 0.6766], ["O", 0.3158, 0.4417, 0.9608], ["O", 0.34, 0.3001, 0.8238], ["N", 0.1596, 0.697, 0.8149], ["O", 0.808, 0.8697, 0.5462], ["O", 0.3576, 0.0305, 0.6327], ["Si", 0.9261, 0.9316, 0.9598], ["O", 0.3647, 0.0193, 0.5495], ["N", 0.8565, 0.3507, 0.976], ["N", 0.219, 0.6227, 0.5784], ["O", 0.9261, 0.8893, 0.7511], ["N", 0.5663, 0.412, 0.6746], ["Si", 0.9277, 0.9262, 0.7977], ["N", 0.0124, 0.5328, 0.5503], ["N", 0.2562, 0.7287, 0.4986], ["Si", 0.8809, 0.9504, 0.5143], ["O", 0.558, 0.5715, 0.8173], ["Si", 0.6901, 0.1363, 0.5871], ["N", 0.7194, 0.266, 0.4722], ["Si", 0.8269, 0.847, 0.8572], ["N", 0.7738, 0.9171, 0.8129], ["O", 0.0456, 0.1782, 0.7282], ["N", 0.6109, 0.2618, 0.9468], ["N", 0.0817, 0.1179, 0.4643], ["N", 0.4829, 0.1656, 0.6953], ["O", 0.6745, 0.216, 0.8695], ["N", 0.3783, 0.0234, 0.9508], ["Si", 0.6958, 0.7056, 0.6202], ["Si", 0.1231, 0.0371, 0.8519], ["O", 0.1854, 0.5164, 0.8988], ["O", 0.4077, 0.3677, 0.465], ["O", 0.8172, 0.4356, 0.5253], ["N", 0.0549, 0.1463, 0.9659], ["O", 0.5544, 0.5944, 0.9883], ["O", 0.642, 0.7299, 0.5718], ["N", 0.8303, 0.4834, 0.6725], ["Si", 0.287, 0.6852, 0.7858], ["O", 0.3378, 0.4387, 0.5401], ["Si", 0.4764, 0.1014, 0.5399], ["Si", 0.3224, 0.6872, 0.6946], ["Si", 0.1667, 0.6406, 0.9238], ["O", 0.7976, 0.7327, 0.886], ["O", 0.4476, 0.1963, 0.8849], ["Si", 0.0889, 0.7792, 0.8515], ["O", 0.2141, 0.1468, 0.7714], ["O", 0.6067, 0.9773, 0.7465], ["N", 0.3204, 0.8136, 0.5866], ["O", 0.5441, 0.9027, 0.8181], ["Si", 0.9079, 0.5415, 0.5133], ["O", 0.0387, 0.5521, 0.7064], ["O", 0.0638, 0.1215, 0.8869], ["Si", 0.6245, 0.6108, 0.7758], ["O", 0.9606, 0.9136, 0.6124], ["O", 0.3909, 0.7247, 0.8177], ["N", 0.7805, 0.0724, 0.617], ["N", 0.9563, 0.821, 0.8342], ["Si", 0.6848, 0.5096, 0.685], ["N", 0.0227, 0.2715, 0.5418], ["N", 0.2611, 0.0967, 0.8474], ["O", 0.9277, 0.3945, 0.6051], ["O", 0.0393, 0.3465, 0.9252], ["O", 0.5603, 0.3336, 0.8167], ["O", 0.6366, 0.4467, 0.876], ["Si", 0.4746, 0.947, 0.9228], ["N", 0.7555, 0.8242, 0.6416], ["Si", 0.1298, 0.553, 0.8033], ["N", 0.035, 0.0255, 0.9681], ["Si", 0.0518, 0.9214, 0.5761], ["Si", 0.4932, 0.0655, 0.7364], ["N", 0.7775, 0.9505, 0.9694], ["N", 0.2967, 0.7576, 0.7401], ["O", 0.9854, 0.5064, 0.4731], ["O", 0.0717, 0.7062, 0.8938], ["Si", 0.7463, 0.3731, 0.7576], ["N", 0.7342, 0.6392, 0.9545], ["N", 0.5606, 0.0704, 0.496], ["Si", 0.839, 0.9469, 0.6374], ["Si", 0.1346, 0.2629, 0.7002], ["Si", 0.3143, 0.0812, 0.7981], ["N", 0.2077, 0.683, 0.6612], ["O", 0.4083, 0.7429, 0.6589], ["Si", 0.5744, 0.1792, 0.9029], ["Si", 0.679, 0.3411, 0.8441], ["N", 0.118, 0.6072, 0.9746], ["N", 0.3104, 0.9314, 0.7937], ["O", 0.914, 0.9818, 0.6814], ["Si", 0.2327, 0.75, 0.5472], ["N", 0.5239, 0.645, 0.8989], ["Si", 0.9191, 0.4174, 0.9311], ["Si", 0.762, 0.2775, 0.9403], ["O", 0.7807, 0.5945, 0.6017], ["O", 0.1366, 0.9361, 0.7244], ["Si", 0.4809, 0.5339, 0.6589]]}, "structure_after_r2scan": {"lattice_angstrom": [[11.361, 0.0, 0.0], [0.0, 11.361, 0.0], [0.0, 0.0, 32.4]], "sites_fractional": [["Ge", 0.0008, 0.984, 0.4339], ["Ge", 0.2086, 0.1976, 0.4374], ["Ge", 0.9495, 0.4426, 0.4239], ["Ge", 0.2961, 0.7682, 0.4501], ["Ge", 0.5045, 0.9842, 0.4469], ["Ge", 0.7925, 0.2825, 0.4239], ["Ge", 0.5193, 0.4578, 0.4511], ["Ge", 0.8159, 0.7368, 0.4572], ["Ge", 0.1273, 0.3616, 0.3927], ["Ge", 0.3809, 0.1139, 0.3974], ["Ge", 0.1442, 0.8614, 0.3982], ["Ge", 0.3951, 0.6181, 0.4062], ["Ge", 0.6286, 0.3741, 0.3903], ["Ge", 0.8811, 0.1147, 0.3905], ["Ge", 0.6297, 0.8753, 0.3962], ["Ge", 0.8727, 0.6267, 0.392], ["Ge", 0.0012, 0.2453, 0.3479], ["Ge", 0.2522, 0.9957, 0.3518], ["Ge", 0.0065, 0.7532, 0.352], ["Ge", 0.2584, 0.5022, 0.3554], ["Ge", 0.4956, 0.2469, 0.3513], ["Ge", 0.7474, 0.9973, 0.3502], ["Ge", 0.5018, 0.7453, 0.3544], ["Ge", 0.7451, 0.506, 0.3487], ["Ge", 0.125, 0.125, 0.3068], ["Ge", 0.375, 0.375, 0.3068], ["Ge", 0.125, 0.625, 0.3068], ["Ge", 0.375, 0.875, 0.3068], ["Ge", 0.625, 0.125, 0.3068], ["Ge", 0.875, 0.375, 0.3068], ["Ge", 0.625, 0.625, 0.3068], ["Ge", 0.875, 0.875, 0.3068], ["Ge", 0.0, 0.0, 0.263], ["Ge", 0.25, 0.25, 0.263], ["Ge", 0.0, 0.5, 0.263], ["Ge", 0.25, 0.75, 0.263], ["Ge", 0.5, 0.0, 0.263], ["Ge", 0.75, 0.25, 0.263], ["Ge", 0.5, 0.5, 0.263], ["Ge", 0.75, 0.75, 0.263], ["Ge", 0.125, 0.375, 0.2192], ["Ge", 0.375, 0.125, 0.2192], ["Ge", 0.125, 0.875, 0.2192], ["Ge", 0.375, 0.625, 0.2192], ["Ge", 0.625, 0.375, 0.2192], ["Ge", 0.875, 0.125, 0.2192], ["Ge", 0.625, 0.875, 0.2192], ["Ge", 0.875, 0.625, 0.2192], ["Ge", 0.0, 0.25, 0.1753], ["Ge", 0.25, 0.0, 0.1753], ["Ge", 0.0, 0.75, 0.1753], ["Ge", 0.25, 0.5, 0.1753], ["Ge", 0.5, 0.25, 0.1753], ["Ge", 0.75, 0.0, 0.1753], ["Ge", 0.5, 0.75, 0.1753], ["Ge", 0.75, 0.5, 0.1753], ["Ge", 0.125, 0.125, 0.1315], ["Ge", 0.375, 0.375, 0.1315], ["Ge", 0.125, 0.625, 0.1315], ["Ge", 0.375, 0.875, 0.1315], ["Ge", 0.625, 0.125, 0.1315], ["Ge", 0.875, 0.375, 0.1315], ["Ge", 0.625, 0.625, 0.1315], ["Ge", 0.875, 0.875, 0.1315], ["Ge", 0.0074, 0.992, 0.0863], ["Ge", 0.2502, 0.2509, 0.0852], ["Ge", 0.9989, 0.4963, 0.0873], ["Ge", 0.2471, 0.7508, 0.0867], ["Ge", 0.4946, 0.0062, 0.0902], ["Ge", 0.75, 0.2554, 0.0898], ["Ge", 0.4983, 0.4986, 0.0856], ["Ge", 0.7519, 0.7501, 0.0883], ["Ge", 0.1182, 0.3703, 0.0407], ["Ge", 0.3836, 0.1304, 0.0402], ["Ge", 0.1356, 0.8782, 0.0355], ["Ge", 0.3718, 0.6269, 0.0418], ["Ge", 0.6272, 0.3706, 0.0419], ["Ge", 0.8699, 0.1194, 0.0503], ["Ge", 0.6126, 0.8715, 0.0495], ["Ge", 0.8734, 0.6228, 0.0444], ["Ge", 0.9713, 0.2454, 0.0025], ["Ge", 0.3173, 0.9681, 0.9969], ["Ge", 0.0279, 0.7114, 0.9999], ["Ge", 0.2338, 0.5115, 0.9985], ["Ge", 0.5663, 0.2008, 1.0], ["Ge", 0.7102, 0.0267, 0.0135], ["Ge", 0.4511, 0.8002, 0.0066], ["Ge", 0.7088, 0.5394, 0.0009], ["Si", 0.3007, 0.9481, 0.5897], ["O", 0.9888, 0.9805, 0.5328], ["N", 0.4289, 0.3428, 0.7451], ["Si", 0.856, 0.6745, 0.9275], ["N", 0.6787, 0.5055, 0.7403], ["N", 0.658, 0.2585, 0.7342], ["Si", 0.5343, 0.2881, 0.7083], ["Si", 0.6975, 0.3496, 0.512], ["N", 0.4148, 0.8622, 0.8795], ["O", 0.1668, 0.3839, 0.593], ["O", 0.143, 0.8923, 0.8648], ["O", 0.9253, 0.5481, 0.9253], ["O", 0.8041, 0.0605, 0.4936], ["N", 0.9062, 0.8753, 0.4637], ["O", 0.0177, 0.2528, 0.8018], ["N", 0.2376, 0.2743, 0.9018], ["N", 0.7836, 0.3529, 0.8084], ["Si", 0.0584, 0.6409, 0.6701], ["N", 0.2561, 0.5228, 0.7762], ["Si", 0.3503, 0.3167, 0.508], ["N", 0.0817, 0.7647, 0.5555], ["O", 0.3981, 0.4497, 0.8785], ["O", 0.028, 0.3236, 0.6747], ["N", 0.8328, 0.6572, 0.508], ["Si", 0.3171, 0.2098, 0.8641], ["Si", 0.3144, 0.4351, 0.7356], ["Si", 0.3075, 0.6777, 0.6193], ["Si", 0.7437, 0.01, 0.9226], ["Si", 0.588, 0.6607, 0.9448], ["Si", 0.9326, 0.3681, 0.795], ["Si", 0.4472, 0.2678, 0.7895], ["Si", 0.9453, 0.4214, 0.699], ["Si", 0.2864, 0.4187, 0.9096], ["Si", 0.0675, 0.1438, 0.7751], ["O", 0.2017, 0.3522, 0.7231], ["O", 0.8108, 0.3536, 0.9012], ["Si", 0.6868, 0.1365, 0.4991], ["Si", 0.0948, 0.1913, 0.5066], ["O", 0.3809, 0.9004, 0.4593], ["N", 0.2875, 0.697, 0.9286], ["Si", 0.6422, 0.879, 0.782], ["Si", 0.0612, 0.6281, 0.5779], ["N", 0.5973, 0.0218, 0.9129], ["N", 0.6897, 0.2231, 0.5446], ["N", 0.2269, 0.2468, 0.4914], ["Si", 0.7175, 0.7426, 0.5281], ["N", 0.0029, 0.4825, 0.815], ["O", 0.6373, 0.7359, 0.7674], ["Si", 0.1035, 0.2138, 0.917], ["O", 0.9957, 0.753, 0.691], ["O", 0.8251, 0.9426, 0.8892], ["N", 0.8896, 0.3754, 0.7441], ["O", 0.1604, 0.9768, 0.5846], ["O", 0.227, 0.1676, 0.6751], ["Si", 0.0331, 0.3729, 0.5709], ["N", 0.9433, 0.7771, 0.9552], ["Si", 0.5207, 0.5181, 0.8651], ["O", 0.5527, 0.0747, 0.5801], ["Si", 0.877, 0.5059, 0.622], ["O", 0.5948, 0.4478, 0.5009], ["Si", 0.4089, 0.734, 0.9077], ["N", 0.5084, 0.797, 0.9496], ["N", 0.0282, 0.0243, 0.8058], ["O", 0.8075, 0.1374, 0.9293], ["N", 0.445, 0.1177, 0.781], ["N", 0.3614, 0.9801, 0.7141], ["N", 0.3761, 0.5364, 0.7019], ["O", 0.6661, 0.7668, 0.4802], ["N", 0.3797, 0.5304, 0.6161], ["O", 0.4305, 0.223, 0.5329], ["Si", 0.2788, 0.4712, 0.5823], ["N", 0.9954, 0.6027, 0.6244], ["N", 0.6088, 0.6018, 0.6534], ["Si", 0.2664, 0.8916, 0.7397], ["Si", 0.4063, 0.8521, 0.8266], ["Si", 0.9966, 0.8867, 0.706], ["Si", 0.3461, 0.0841, 0.6751], ["O", 0.3131, 0.4335, 0.9589], ["O", 0.3382, 0.2879, 0.8223], ["N", 0.1549, 0.685, 0.8137], ["O", 0.7811, 0.8694, 0.5387], ["O", 0.3467, 0.018, 0.6303], ["Si", 0.9252, 0.9234, 0.9622], ["O", 0.3594, 0.0052, 0.5478], ["N", 0.8555, 0.34, 0.9741], ["N", 0.2142, 0.6069, 0.5768], ["O", 0.9196, 0.8923, 0.7477], ["N", 0.5596, 0.3984, 0.6724], ["Si", 0.9228, 0.9167, 0.7955], ["N", 0.0117, 0.5144, 0.5488], ["N", 0.2652, 0.7077, 0.4973], ["Si", 0.8691, 0.9425, 0.5095], ["O", 0.5546, 0.5598, 0.8156], ["Si", 0.6852, 0.1251, 0.5854], ["N", 0.7018, 0.2576, 0.4696], ["Si", 0.8232, 0.8361, 0.8549], ["N", 0.7694, 0.902, 0.8097], ["O", 0.0406, 0.1632, 0.7267], ["N", 0.6085, 0.2531, 0.9457], ["N", 0.081, 0.1068, 0.4624], ["N", 0.4769, 0.1512, 0.6927], ["O", 0.6704, 0.2049, 0.8683], ["N", 0.3744, 0.0154, 0.9489], ["Si", 0.6876, 0.6868, 0.6162], ["Si", 0.119, 0.0267, 0.8507], ["O", 0.1806, 0.5059, 0.8968], ["O", 0.4043, 0.3577, 0.4633], ["O", 0.8167, 0.42, 0.5186], ["N", 0.0519, 0.1407, 0.9636], ["O", 0.553, 0.5832, 0.9867], ["O", 0.6349, 0.7129, 0.5675], ["N", 0.8242, 0.4693, 0.6703], ["Si", 0.2826, 0.672, 0.7851], ["O", 0.3341, 0.4253, 0.539], ["Si", 0.4705, 0.0876, 0.5389], ["Si", 0.3153, 0.6722, 0.6936], ["Si", 0.1627, 0.6304, 0.9217], ["O", 0.7976, 0.7219, 0.8842], ["O", 0.4452, 0.1841, 0.8833], ["Si", 0.0839, 0.7688, 0.85], ["O", 0.2102, 0.1345, 0.7696], ["O", 0.6018, 0.9634, 0.7436], ["N", 0.3158, 0.7987, 0.585], ["O", 0.5387, 0.8896, 0.8154], ["Si", 0.9077, 0.529, 0.5126], ["O", 0.0338, 0.5356, 0.7036], ["O", 0.06, 0.1149, 0.8846], ["Si", 0.6208, 0.5981, 0.774], ["O", 0.9478, 0.8868, 0.6048], ["O", 0.3868, 0.7116, 0.8168], ["N", 0.7783, 0.0553, 0.6125], ["N", 0.9524, 0.8097, 0.8312], ["Si", 0.6788, 0.4949, 0.6834], ["N", 0.0176, 0.2544, 0.541], ["N", 0.2575, 0.0855, 0.8457], ["O", 0.9212, 0.3807, 0.603], ["O", 0.035, 0.3382, 0.9221], ["O", 0.5607, 0.3175, 0.8126], ["O", 0.6302, 0.4332, 0.8736], ["Si", 0.4719, 0.9379, 0.9216], ["N", 0.7433, 0.8122, 0.6354], ["Si", 0.124, 0.541, 0.8025], ["N", 0.0314, 0.0229, 0.964], ["Si", 0.0449, 0.9028, 0.5708], ["Si", 0.4876, 0.0509, 0.7342], ["N", 0.7775, 0.9447, 0.9686], ["N", 0.293, 0.7432, 0.7389], ["O", 0.9847, 0.5077, 0.471], ["O", 0.0655, 0.6948, 0.892], ["Si", 0.7411, 0.3601, 0.7558], ["N", 0.7332, 0.6347, 0.9537], ["N", 0.5579, 0.0542, 0.4955], ["Si", 0.8366, 0.9297, 0.633], ["Si", 0.1288, 0.2485, 0.6989], ["Si", 0.3098, 0.0679, 0.7964], ["N", 0.2003, 0.6714, 0.6599], ["O", 0.4024, 0.7258, 0.6577], ["Si", 0.5714, 0.1688, 0.9023], ["Si", 0.6744, 0.3281, 0.8423], ["N", 0.1159, 0.5989, 0.9727], ["N", 0.3057, 0.918, 0.792], ["O", 0.916, 0.9632, 0.6749], ["Si", 0.2312, 0.7332, 0.5455], ["N", 0.524, 0.6354, 0.8977], ["Si", 0.9152, 0.4087, 0.9298], ["Si", 0.7593, 0.2685, 0.9388], ["O", 0.7764, 0.5793, 0.5984], ["O", 0.1337, 0.9186, 0.7206], ["Si", 0.4736, 0.52, 0.6579]]}, "definitions": "The barrier for holes is the channel's valence edge less the insulator's, and that for electrons is the insulator's conduction edge less the channel's. By our own rule, the glass's valence edge passes over one filled level for every 20 anions, which in oxides usually puts it 0.2 to 0.7 eV under the highest, and with nitrogen can put it further. Its conduction edge passes over up to as many empty levels that are spread over fewer than ten atoms.", "notes_on_the_results": {"why_null": "Most of this design's stacks have no gap, so charge can cross their interfaces and pin the line-up. The mean barriers are left null, as are those of each stack with no gap."}, "run_times": ["r²SCAN and HSE06 on the channel's crystal in our DFT code (8 atoms): 44 s on 16 vCPUs (Intel Xeon).", "melt, quench and vibrations of the glass with PET-MAD, 6 runs (125 atoms): 1,807 to 3,124 s each on 4 vCPUs (AMD EPYC).", "r²SCAN relaxation of the glass in our DFT code, 5 runs (125 atoms): 89 to 434 s each on 16 vCPUs (AMD EPYC).", "levels of the glass in our DFT code, once with HSE06 and twice with dielectric-dependent PBE0, 5 runs (125 atoms): 281 to 481 s each on 16 vCPUs (AMD EPYC, Intel Xeon).", "r²SCAN relaxation of the glass in our DFT code, with no result: 279 s on 16 vCPUs (AMD EPYC).", "melt and quench of the insulator on the channel with PET-MAD, 10 runs (257 atoms): 846 to 3,329 s each on 16 vCPUs (AMD EPYC, Intel Xeon).", "r²SCAN relaxation of the stack in our DFT code, 10 runs (257 atoms): 271 to 1,049 s each on 16 vCPUs (AMD EPYC, Intel Xeon)."]}